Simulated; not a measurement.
{"formula": "Fe", "space_group": "R-3m", "property": "magnetic moments under pressure", "method": {"name": "r²SCAN, from cells of slightly less and more volume with the shape and atoms relaxed, at 0 K", "program": "dft", "known_error": "In our tests of r²SCAN on three strongly magnetic metals, the net moment's fall with pressure was within 12% of the measured one in two of them, but three times too small in YFe₂, and in 29 crystals whose d ln m/d ln V was 1 or more, another meta-GGA found no magnetic order in half, and typically differed by a factor of two in the rest."}, "notes": ["The remaining notes are on the crystal's structure and ground state.", "r²SCAN can give a metal moments that are too large, or that the real one lacks, and can choose the wrong order."], "caution": "Some of these results are doubtful; see the notes after them.", "structure": {"cell": {"a": 2.544, "c": 19.52}, "sites": [["Fe", "3a", 0, 0, 0], ["Fe", "6c", 0, 0, 0.2222]], "relaxed_in": "r²SCAN", "starting_structure": "a calculated one from the Alexandria database"}, "values": {"log_moment_slope_with_log_volume": 0.61, "hydrostatic_bulk_modulus_GPa": 151}, "measured": ["Measured on Fe (Im-3m): bulk modulus 170 GPa (isothermal).", "Measured on Fe (bcc, Im-3m): bulk modulus 169.8 GPa.", "Measured on Fe (Im-3m): bulk modulus 160 GPa (approximate value)."], "ground_state": {"method": "r²SCAN", "program": "dft", "energy_above_hull_meV_per_atom": 145, "magnetic_order": "ferromagnetic"}, "notes_on_the_results": {"notes": ["With 2% less and more volume (steps of 0.02 in ln V), and the shape and atoms relaxed, in the same magnetic order, the pressure changes by +3.16 and −2.87 GPa, which is a bulk modulus of 151 GPa. Each 1% of volume changes a by 0.37% and c by 0.25%.", "The integral of the spin density's size, which is 3.03 μB per atom, changes by −1.23% when squeezed and by +1.22% when stretched, so d ln m/d ln V is 0.61. The net moment changes by −0.032 and +0.032 μB per formula unit.", "A small strain leads to a lower energy, so the structure may be unstable, and these results are for it with its symmetry kept.", "The remaining notes are on the crystal's structure and ground state.", "Another structure of this formula, a measured one (COD 9006587) in space group Im-3m, lies 145 meV per atom below the crystal."]}, "run_times": {"this_property": ["r²SCAN relaxation in a fixed cell, 7 runs (3 atoms, 6,272 k-points, spin-polarised): from 9 s (1 step) to 25 s (3 steps) on 16 vCPUs, summing to 1.7 min."]}}